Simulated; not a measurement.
{"subject": "A step of wet etching: the Ti–N bond of Ti(NH₂)₃–NHTi(NH₂)₃, attacked in water by H₂O₂, keeping its O–O bond, with 3 further water molecules", "context": "The cluster is a free molecule that stands for one site of a nitrogen-rich nitride of Ti, with no lattice to hold it. A metal starts with at most four neighbours here, fewer than it has in many solids, and so may react far more easily than its film. Its levels include its uptake of water, which is taken to be fast, so they aren't like for like with a nonmetal's. It can take up only the case's own few waters, which it shares with any second metal, so it may still have too few. The etchant is met in peroxide baths. Clusters and etchants are crossed systematically, so this needn't be a workable etch, and one step's rate isn't a film's etch rate.", "cluster_smiles": "[NH2][Ti]([NH2])([NH2])[NH:2][Ti:1]([NH2])([NH2])[NH2]", "etchant_smiles": "[OH:3]O", "numbered_atoms": "1 is the centre, 2 leaves it, and 3 or an atom like it attacks. Protons on N, O, S and halogens are free to move, so the names are of the starting forms.", "total_charge": 0, "method": {"search": "A learned potential (OrbMol-v2), with a correction for the solvent that we fitted to DFT, searched at random for the complexes, intermediates and saddles, with protons passing directly or by way of the other molecules. It kept only paths on which the named etchant breaks the named bond, though a water may bind the centre too, and which leave the cluster's other bonds whole. So an attack by another of the molecules, on another bond or on a capping group may be faster. It also left out structures with a further bridge to a metal, which can be much lower. Most of that search ran on a quicker network that we taught to copy the potential, which then refined the lowest. A second search tried more of the waters on each metal, and other ways of sharing them and their protons, at the minima and saddles of the likelier paths, and a third did so again at those that then seemed to decide the barrier. DFT converged those that seemed clearly lower, and ωB97M-V chose among them. B3LYP-D4 binds each of a metal's ligands about 10 kJ/mol more weakly than ωB97M-V. That, and its liking for H₃O⁺, were then allowed for in choosing those forms, the paths and the side wells. All structures are closed shells, so no path by way of radicals, or of the solid's own electrons and holes, was searched.", "structures_and_vibrations": "B3LYP-D4 in PySCF, in a C-PCM continuum of water with SMD's radii (but at least 2 Å for metals), then converged the lowest candidates, followed each saddle downhill to both its ends by relaxations in short steps, and gave the vibrations, by differences of its forces. Its basis is def2-SVP on H to F, and def2-TZVP on heavier atoms without the main groups' f functions, with diffuse functions on N, chalcogens and halogens. Every structure, vibration and energy here is from DFT or beyond. ", "energies": "Final energies are single points by PySCF, in the def2-TZVPD basis with density fitting, in SMD's continuum of water at 25 °C, with SMD18's radii for Br and I and at least 2 Å for each metal. Elements past Kr have def2's scalar-relativistic core potentials, and there is no other relativity, no spin–orbit coupling and no counterpoise correction. The second continuum is C-PCM, with 1.2 times the van der Waals radii (1.32 Å for H, and at least 2.4 Å for metals) and no surface tensions. The values in a vacuum are on the same structures. There most ions with two or more negative charges don't bind their last electrons, which only the basis holds in. CCSD(T) is a composite estimate of its basis limit in a vacuum, with ωB97M-V's solvation energy added: Hartree–Fock in quadruple zeta, MP2's correlation extrapolated from triple and quadruple zeta (both by PySCF), and Psi4's DLPNO-CCSD(T) less its local MP2 in triple zeta, with its normal cut-offs, but for a tight one on pairs and looser ones on triples. The bases are jun-cc-pV(n+d)Z for H, B to F and Al to Cl, cc-pwCVnZ for the d block, and aug-cc-pwCVnZ less its highest diffuse shell for the heavier p block, with core potentials from Cu on. The d block's outer cores and the heavier p block's d shells are correlated, and other cores are frozen. On 14 small reactions of ours, the local approximation was 0.014 eV (0.6% of their mean size) from canonical CCSD(T) on average, and at most 0.04 eV (3%), and bound every complex a little too weakly.", "charges_and_bond_orders": "Charges, Wiberg's bond orders (both in intrinsic atomic orbitals) and frontier levels are ωB97M-V's in SMD. Atoms are numbered by their lines in that point's own structure, and angles are in degrees.", "free_energies": "A free energy adds to each method's energy the zero-point and thermal terms of a rigid rotor and harmonic oscillator, with Grimme's free-rotor entropy for soft modes, at 1 mol/L. Each state is the lowest arrangement that was found for it, with no symmetry number or entropy of conformers, so values are for one bond. Changes of conformer and of hydrogen bonds, the moves of protons away from an intermediate's centre or within the reactants' and products' complexes, and a metal's uptake of water are all taken to be fast.", "barriers_and_rates": "The barrier is the largest rise in free energy along the path, from the separate reactants, their complex, or any intermediate that is reached before that rise's top. B3LYP-D4, with estimated thermal terms, judges which minima off the path are so reached. But where such a minimum seemed deep enough to raise the barrier, and its way in lay within about 30 kJ/mol of that top, ωB97M-V at 25 °C settles it for all methods. Every method's barrier is along the path that is lowest by ωB97M-V, which needn't be its own lowest. Rates are Eyring's, with no tunnelling or recrossing. The continuum is that of pure water at 25 °C at every temperature, which is a rough stand-in for a hot or concentrated bath, and its own entropy is counted in the energy. Bringing molecules together costs a gas's entropy here, so a barrier from the separate reactants probably grows too fast with temperature, by roughly 15 kJ/mol in 100 K, and these rates give no reliable activation energy."}, "known_errors": "These calculations missed their check against measurements, in every method. On 31 measured rates of molecules in water, ωB97M-V's barriers are 13 kJ/mol (17%) off on average, which is over a hundredfold in rate. It orders 49 of 53 clearly different pairs of molecules' rates rightly, but its differences are about as far off as the measured ones are large. Against 19 etch rates of Si, Ge and their compounds, each taken as one site's barrier, it's 27 kJ/mol (30%) off, and orders only 16 of 21 clear pairs rightly, so it doesn't predict selectivities. Its 22 activation energies are 30 kJ/mol (51%) too low on average. No molecule tested an oxidation, fluoride's attack on Si, or any bond of Si or Ge but Si–O, and nothing tested HfO₂, ZrO₂, a low-k film or any III–V compound but AlN. For metals, ωB97M-V's barriers are 15 kJ/mol (29%) too low on average for eight exchanges on dissolved Al and Ga. Against nine etch rates of metals' oxides they are 44 (54%) too low, and order only 8 of 14 clear pairs rightly. In our own tests, three new searches in place of the one, with an earlier and less thorough way of following them up, moved 102 barriers by 4 kJ/mol (6%) on average, 13 of them by over 10, and by at most 26. Converging and vibrating the structures again in a triple-zeta basis on every atom moved 21 smaller cases' barriers by 1.2 kJ/mol (1.4%) on average, and by at most 4. The forces leave out the grid's response. Adding it, on a finer grid, moved 34 structures' free energies by 0.3 kJ/mol on average (0.4% of a typical barrier), and by at most 3.", "separate_reactants": {"about": "The zero of every level is the cluster alone at 1 mol/L, and the etchant together with its waters at 1 mol/L, each in the continuum. The cluster's form has N(Ti)(Ti) and NH₃(Ti) in place of the named form's NH(Ti)(Ti) and NH₂(Ti), since none was found that is clearly lower by ωB97M-V. Its metal has taken up no more water there, so the other levels include any that it then binds.", "cluster": {"centre": "Ti6", "centre's_charge": 1.23, "centre's_neighbours": [{"atoms": "Ti6–N5", "group": "N(Ti), which leaves", "length_ang": 1.759, "bond_order": 1.61, "charge": -0.86, "hydrogen_bonds_accepted": 0}, {"atoms": "Ti6–N7", "group": "NH₂", "length_ang": 1.918, "bond_order": 0.99, "charge": -0.95, "hydrogen_bonds_accepted": 0, "angle_from_the_leaving_atom": 112}, {"atoms": "Ti6–N8", "group": "NH₃", "length_ang": 2.16, "bond_order": 0.41, "charge": -0.79, "hydrogen_bonds_accepted": 0, "angle_from_the_leaving_atom": 105}, {"atoms": "Ti6–N9", "group": "NH₂", "length_ang": 1.919, "bond_order": 0.99, "charge": -0.95, "hydrogen_bonds_accepted": 0, "angle_from_the_leaving_atom": 112}], "highest_filled_eV": -8.664, "lowest_empty_eV": 0.564, "imaginary_modes_counted_as_real_per_cm": ["62i"]}, "etchant_with_its_waters": {"molecules": "H₂O₂ + 3 H₂O", "highest_filled_eV": -10.452}}, "mechanism": "binding first: the metal takes a new group, beside its waters or in place of one, and the bond breaks afterwards", "lowest_path_found": [{"point": "the reactants' complex", "molecules": "Ti₂H₂₀N₇O₃⁺ + HO₂⁻", "free_energy_at_25_C_kJ_per_mol": {"ωB97M-V": -345.7, "PBE0-D3(BJ)": -332.5, "r²SCAN-D4": -351.8, "LC-ωPBE-D3(BJ)": -380.2, "ωB97M-V in C-PCM": -312.7}, "energy_without_thermal_terms_by_ωB97M-V_kJ_per_mol": -455.1, "centre": "Ti6", "centre's_charge": 1.32, "centre's_neighbours": [{"atoms": "Ti6–N5", "group": "NH₂(Ti), which leaves", "length_ang": 2.149, "bond_order": 0.48, "charge": -0.93, "hydrogen_bonds_accepted": 0}, {"atoms": "Ti6–N7", "group": "NH₃", "length_ang": 2.236, "bond_order": 0.34, "charge": -0.79, "hydrogen_bonds_accepted": 0, "angle_from_the_leaving_atom": 163}, {"atoms": "Ti6–N8", "group": "NH₃", "length_ang": 2.43, "bond_order": 0.19, "charge": -0.83, "hydrogen_bonds_accepted": 0, "angle_from_the_leaving_atom": 86}, {"atoms": "Ti6–N9", "group": "NH₃", "length_ang": 2.295, "bond_order": 0.28, "charge": -0.8, "hydrogen_bonds_accepted": 0, "angle_from_the_leaving_atom": 85}, {"atoms": "Ti6–O12", "group": "OH", "length_ang": 1.856, "bond_order": 0.92, "charge": -0.85, "hydrogen_bonds_accepted": 0, "angle_from_the_leaving_atom": 93}, {"atoms": "Ti6–O14", "group": "O", "length_ang": 1.679, "bond_order": 1.79, "charge": -0.77, "hydrogen_bonds_accepted": 0, "angle_from_the_leaving_atom": 99}]}, {"point": "saddle 1", "what": "Between the two ends of its descents, Ti6–O10 forms.", "unstable_mode_per_cm": "74i", "that_mode_mostly_changes": ["Ti6–O10"], "free_energy_at_25_C_kJ_per_mol": {"ωB97M-V": -339.3, "PBE0-D3(BJ)": -324.7, "r²SCAN-D4": -347.8, "LC-ωPBE-D3(BJ)": -370.7, "ωB97M-V in C-PCM": -311.5}, "energy_without_thermal_terms_by_ωB97M-V_kJ_per_mol": -453.1, "centre": "Ti6", "centre's_charge": 1.28, "centre's_neighbours": [{"atoms": "Ti6–N5", "group": "NH₂(Ti), which leaves", "length_ang": 2.15, "bond_order": 0.47, "charge": -0.93, "hydrogen_bonds_accepted": 0}, {"atoms": "Ti6–N7", "group": "NH₃", "length_ang": 2.258, "bond_order": 0.32, "charge": -0.81, "hydrogen_bonds_accepted": 0, "angle_from_the_leaving_atom": 79}, {"atoms": "Ti6–N8", "group": "NH₂", "length_ang": 1.928, "bond_order": 1.0, "charge": -0.93, "hydrogen_bonds_accepted": 0, "angle_from_the_leaving_atom": 96}, {"atoms": "Ti6–N9", "group": "NH₃", "length_ang": 2.199, "bond_order": 0.38, "charge": -0.8, "hydrogen_bonds_accepted": 0, "angle_from_the_leaving_atom": 148}, {"atoms": "Ti6–O10", "group": "O(O)", "length_ang": 3.146, "bond_order": 0.04, "charge": -0.66, "hydrogen_bonds_accepted": 2, "angle_from_the_leaving_atom": 93}, {"atoms": "Ti6–O14", "group": "O", "length_ang": 1.664, "bond_order": 1.88, "charge": -0.75, "hydrogen_bonds_accepted": 0, "angle_from_the_leaving_atom": 105}]}, {"point": "intermediate 1", "what": "an intermediate with the bond whole, and a new group other than water on the metal", "molecules": "Ti₂H₂₁N₇O₅", "free_energy_at_25_C_kJ_per_mol": {"ωB97M-V": -380.4, "PBE0-D3(BJ)": -361.2, "r²SCAN-D4": -384.5, "LC-ωPBE-D3(BJ)": -411.1, "ωB97M-V in C-PCM": -353.6}, "energy_without_thermal_terms_by_ωB97M-V_kJ_per_mol": -487.4, "centre": "Ti6", "centre's_charge": 1.31, "centre's_neighbours": [{"atoms": "Ti6–N5", "group": "NH₂(Ti), which leaves", "length_ang": 2.173, "bond_order": 0.44, "charge": -0.94, "hydrogen_bonds_accepted": 0}, {"atoms": "Ti6–N7", "group": "NH₂", "length_ang": 2.033, "bond_order": 0.71, "charge": -0.96, "hydrogen_bonds_accepted": 1, "angle_from_the_leaving_atom": 159}, {"atoms": "Ti6–N8", "group": "NH₃", "length_ang": 2.471, "bond_order": 0.18, "charge": -0.83, "hydrogen_bonds_accepted": 0, "angle_from_the_leaving_atom": 79}, {"atoms": "Ti6–N9", "group": "NH₃", "length_ang": 2.26, "bond_order": 0.32, "charge": -0.79, "hydrogen_bonds_accepted": 0, "angle_from_the_leaving_atom": 85}, {"atoms": "Ti6–O10", "group": "O(O)", "length_ang": 1.999, "bond_order": 0.58, "charge": -0.54, "hydrogen_bonds_accepted": 1, "angle_from_the_leaving_atom": 96}, {"atoms": "Ti6–O14", "group": "O", "length_ang": 1.686, "bond_order": 1.76, "charge": -0.79, "hydrogen_bonds_accepted": 1, "angle_from_the_leaving_atom": 96}]}, {"point": "saddle 2", "what": "Between the two ends of its descents, H32 moves from O11 to N7.", "unstable_mode_per_cm": "954i", "that_mode_mostly_changes": ["N7–H32", "O11–H32"], "free_energy_at_25_C_kJ_per_mol": {"ωB97M-V": -377.4, "PBE0-D3(BJ)": -363.9, "r²SCAN-D4": -390.9, "LC-ωPBE-D3(BJ)": -413.2, "ωB97M-V in C-PCM": -346.2}, "energy_without_thermal_terms_by_ωB97M-V_kJ_per_mol": -477.3, "centre": "Ti6", "centre's_charge": 1.33, "centre's_neighbours": [{"atoms": "Ti6–N5", "group": "NH₂(Ti), which leaves", "length_ang": 2.147, "bond_order": 0.47, "charge": -0.94, "hydrogen_bonds_accepted": 0}, {"atoms": "Ti6–N7", "group": "NH₂", "length_ang": 2.106, "bond_order": 0.54, "charge": -0.92, "hydrogen_bonds_accepted": 1, "angle_from_the_leaving_atom": 158}, {"atoms": "Ti6–N8", "group": "NH₃", "length_ang": 2.246, "bond_order": 0.32, "charge": -0.79, "hydrogen_bonds_accepted": 0, "angle_from_the_leaving_atom": 87}, {"atoms": "Ti6–N9", "group": "NH₃", "length_ang": 2.459, "bond_order": 0.18, "charge": -0.83, "hydrogen_bonds_accepted": 0, "angle_from_the_leaving_atom": 79}, {"atoms": "Ti6–O10", "group": "O(O)", "length_ang": 1.962, "bond_order": 0.67, "charge": -0.54, "hydrogen_bonds_accepted": 1, "angle_from_the_leaving_atom": 100}, {"atoms": "Ti6–O14", "group": "O", "length_ang": 1.687, "bond_order": 1.76, "charge": -0.79, "hydrogen_bonds_accepted": 1, "angle_from_the_leaving_atom": 96}], "other_changing_bonds": [{"atoms": "N7–H32", "length_ang": 1.357, "bond_order": 0.39}, {"atoms": "O11–H32", "length_ang": 1.167, "bond_order": 0.47}]}, {"point": "intermediate 2", "what": "an intermediate with the bond whole, and a new group other than water on the metal", "molecules": "Ti₂H₂₁N₇O₅", "free_energy_at_25_C_kJ_per_mol": {"ωB97M-V": -404.5, "PBE0-D3(BJ)": -387.2, "r²SCAN-D4": -418.4, "LC-ωPBE-D3(BJ)": -438.2, "ωB97M-V in C-PCM": -363.2}, "energy_without_thermal_terms_by_ωB97M-V_kJ_per_mol": -516.1, "centre": "Ti6", "centre's_charge": 1.33, "centre's_neighbours": [{"atoms": "Ti6–N5", "group": "NH₂(Ti), which leaves", "length_ang": 2.105, "bond_order": 0.54, "charge": -0.94, "hydrogen_bonds_accepted": 0}, {"atoms": "Ti6–N7", "group": "NH₃", "length_ang": 2.268, "bond_order": 0.31, "charge": -0.8, "hydrogen_bonds_accepted": 0, "angle_from_the_leaving_atom": 87}, {"atoms": "Ti6–N8", "group": "NH₃", "length_ang": 2.239, "bond_order": 0.34, "charge": -0.79, "hydrogen_bonds_accepted": 0, "angle_from_the_leaving_atom": 157}, {"atoms": "Ti6–N9", "group": "NH₃", "length_ang": 2.403, "bond_order": 0.2, "charge": -0.84, "hydrogen_bonds_accepted": 0, "angle_from_the_leaving_atom": 80}, {"atoms": "Ti6–O10", "group": "O(O)", "length_ang": 1.93, "bond_order": 0.74, "charge": -0.49, "hydrogen_bonds_accepted": 1, "angle_from_the_leaving_atom": 101}, {"atoms": "Ti6–O14", "group": "O", "length_ang": 1.676, "bond_order": 1.84, "charge": -0.75, "hydrogen_bonds_accepted": 0, "angle_from_the_leaving_atom": 101}], "imaginary_modes_counted_as_real_per_cm": ["32i"]}, {"point": "saddle 3", "what": "Between the two ends of its descents, Ti6–O11 forms.", "unstable_mode_per_cm": "148i", "that_mode_mostly_changes": ["Ti6–O11"], "free_energy_at_25_C_kJ_per_mol": {"ωB97M-V": -395.4, "PBE0-D3(BJ)": -374.1, "r²SCAN-D4": -405.2, "LC-ωPBE-D3(BJ)": -425.8, "ωB97M-V in C-PCM": -353.8}, "energy_without_thermal_terms_by_ωB97M-V_kJ_per_mol": -505.3, "centre": "Ti6", "centre's_charge": 1.32, "centre's_neighbours": [{"atoms": "Ti6–N5", "group": "NH₂(Ti), which leaves", "length_ang": 2.126, "bond_order": 0.49, "charge": -0.93, "hydrogen_bonds_accepted": 0}, {"atoms": "Ti6–N7", "group": "NH₃", "length_ang": 2.244, "bond_order": 0.33, "charge": -0.79, "hydrogen_bonds_accepted": 0, "angle_from_the_leaving_atom": 160}, {"atoms": "Ti6–N8", "group": "NH₃", "length_ang": 2.398, "bond_order": 0.22, "charge": -0.81, "hydrogen_bonds_accepted": 0, "angle_from_the_leaving_atom": 85}, {"atoms": "Ti6–N9", "group": "NH₃", "length_ang": 2.42, "bond_order": 0.21, "charge": -0.83, "hydrogen_bonds_accepted": 0, "angle_from_the_leaving_atom": 84}, {"atoms": "Ti6–O10", "group": "O(O)", "length_ang": 1.866, "bond_order": 0.89, "charge": -0.5, "hydrogen_bonds_accepted": 0, "angle_from_the_leaving_atom": 99}, {"atoms": "Ti6–O11", "group": "O(O)", "length_ang": 2.543, "bond_order": 0.15, "charge": -0.74, "hydrogen_bonds_accepted": 1, "angle_from_the_leaving_atom": 85}, {"atoms": "Ti6–O14", "group": "O", "length_ang": 1.691, "bond_order": 1.74, "charge": -0.79, "hydrogen_bonds_accepted": 1, "angle_from_the_leaving_atom": 102}], "other_imaginary_modes_counted_as_real_per_cm": ["26i"]}, {"point": "intermediate 3", "what": "an intermediate with the bond whole, and a new group other than water on the metal", "molecules": "Ti₂H₂₁N₇O₅", "free_energy_at_25_C_kJ_per_mol": {"ωB97M-V": -469.0, "PBE0-D3(BJ)": -448.0, "r²SCAN-D4": -479.8, "LC-ωPBE-D3(BJ)": -501.3, "ωB97M-V in C-PCM": -428.2}, "energy_without_thermal_terms_by_ωB97M-V_kJ_per_mol": -584.5, "centre": "Ti6", "centre's_charge": 1.27, "centre's_neighbours": [{"atoms": "Ti6–N5", "group": "NH₂(Ti), which leaves", "length_ang": 2.222, "bond_order": 0.41, "charge": -0.92, "hydrogen_bonds_accepted": 0}, {"atoms": "Ti6–N7", "group": "NH₃", "length_ang": 2.277, "bond_order": 0.32, "charge": -0.78, "hydrogen_bonds_accepted": 0, "angle_from_the_leaving_atom": 152}, {"atoms": "Ti6–N8", "group": "NH₃", "length_ang": 2.304, "bond_order": 0.31, "charge": -0.79, "hydrogen_bonds_accepted": 0, "angle_from_the_leaving_atom": 78}, {"atoms": "Ti6–N9", "group": "NH₃", "length_ang": 2.431, "bond_order": 0.19, "charge": -0.83, "hydrogen_bonds_accepted": 0, "angle_from_the_leaving_atom": 83}, {"atoms": "Ti6–O10", "group": "O(O)", "length_ang": 1.954, "bond_order": 0.64, "charge": -0.57, "hydrogen_bonds_accepted": 0, "angle_from_the_leaving_atom": 81}, {"atoms": "Ti6–O11", "group": "O(O)", "length_ang": 1.953, "bond_order": 0.65, "charge": -0.57, "hydrogen_bonds_accepted": 0, "angle_from_the_leaving_atom": 124}, {"atoms": "Ti6–O14", "group": "O", "length_ang": 1.713, "bond_order": 1.61, "charge": -0.85, "hydrogen_bonds_accepted": 1, "angle_from_the_leaving_atom": 97}]}, {"point": "saddle 4", "what": "Between the two ends of its descents, Ti6–N5 breaks.", "unstable_mode_per_cm": "34i", "that_mode_mostly_changes": ["N5–Ti6"], "free_energy_at_25_C_kJ_per_mol": {"ωB97M-V": -437.8, "PBE0-D3(BJ)": -419.9, "r²SCAN-D4": -455.6, "LC-ωPBE-D3(BJ)": -466.9, "ωB97M-V in C-PCM": -404.9}, "energy_without_thermal_terms_by_ωB97M-V_kJ_per_mol": -548.8, "centre": "Ti6", "centre's_charge": 1.27, "centre's_neighbours": [{"atoms": "Ti6–N5", "group": "NH₂(Ti), which leaves", "length_ang": 3.451, "bond_order": 0.03, "charge": -0.94, "hydrogen_bonds_accepted": 0}, {"atoms": "Ti6–N7", "group": "NH₃", "length_ang": 2.243, "bond_order": 0.34, "charge": -0.8, "hydrogen_bonds_accepted": 0, "angle_from_the_leaving_atom": 65}, {"atoms": "Ti6–N8", "group": "NH₃", "length_ang": 2.244, "bond_order": 0.35, "charge": -0.78, "hydrogen_bonds_accepted": 0, "angle_from_the_leaving_atom": 93}, {"atoms": "Ti6–N9", "group": "NH₃", "length_ang": 2.244, "bond_order": 0.34, "charge": -0.78, "hydrogen_bonds_accepted": 0, "angle_from_the_leaving_atom": 74}, {"atoms": "Ti6–O10", "group": "O(O)", "length_ang": 1.94, "bond_order": 0.65, "charge": -0.56, "hydrogen_bonds_accepted": 0, "angle_from_the_leaving_atom": 75}, {"atoms": "Ti6–O11", "group": "O(O)", "length_ang": 1.946, "bond_order": 0.62, "charge": -0.52, "hydrogen_bonds_accepted": 1, "angle_from_the_leaving_atom": 83}, {"atoms": "Ti6–O14", "group": "O", "length_ang": 1.677, "bond_order": 1.79, "charge": -0.8, "hydrogen_bonds_accepted": 0, "angle_from_the_leaving_atom": 167}], "other_imaginary_modes_counted_as_real_per_cm": ["8i"]}, {"point": "the products' complex", "molecules": "TiH₁₂N₄O₂ + TiH₉N₃O₃", "free_energy_at_25_C_kJ_per_mol": {"ωB97M-V": -461.4, "PBE0-D3(BJ)": -450.7, "r²SCAN-D4": -485.5, "LC-ωPBE-D3(BJ)": -496.0, "ωB97M-V in C-PCM": -417.0}, "energy_without_thermal_terms_by_ωB97M-V_kJ_per_mol": -574.5, "centre": "Ti6", "centre's_charge": 1.31, "centre's_neighbours": [{"atoms": "Ti6–N5", "group": "NH₃(Ti), which leaves", "length_ang": 6.399, "bond_order": 0, "charge": -0.79, "hydrogen_bonds_accepted": 0}, {"atoms": "Ti6–N7", "group": "NH₃", "length_ang": 2.224, "bond_order": 0.36, "charge": -0.79, "hydrogen_bonds_accepted": 0}, {"atoms": "Ti6–N8", "group": "NH₃", "length_ang": 2.252, "bond_order": 0.33, "charge": -0.78, "hydrogen_bonds_accepted": 0}, {"atoms": "Ti6–N9", "group": "NH₃", "length_ang": 2.215, "bond_order": 0.35, "charge": -0.82, "hydrogen_bonds_accepted": 0}, {"atoms": "Ti6–O10", "group": "O(O)", "length_ang": 1.921, "bond_order": 0.69, "charge": -0.55, "hydrogen_bonds_accepted": 0}, {"atoms": "Ti6–O11", "group": "O(O)", "length_ang": 1.922, "bond_order": 0.69, "charge": -0.55, "hydrogen_bonds_accepted": 0}, {"atoms": "Ti6–O14", "group": "O", "length_ang": 1.696, "bond_order": 1.65, "charge": -0.83, "hydrogen_bonds_accepted": 1}]}], "barrier": {"at_25_C_kJ_per_mol": {"ωB97M-V": 31.1, "PBE0-D3(BJ)": 28.1, "r²SCAN-D4": 24.3, "LC-ωPBE-D3(BJ)": 34.3, "ωB97M-V in C-PCM": 23.3}, "range_over_the_methods_kJ_per_mol": 11.0, "that_range_as_percent_of_ωB97M-V's_barrier": 35, "by_ωB97M-V_it_runs": "from intermediate 3 to saddle 4", "its_parts_by_ωB97M-V_kJ_per_mol": {"energy_in_a_vacuum": 55.0, "the_continuum": -19.3, "zero_point_energy": -3.1, "thermal_enthalpy": -0.8, "minus_T_times_entropy": -0.7}, "the_same_rise_by_the_structures'_B3LYP-D4_kJ_per_mol": 16.4}, "rates": [{"celsius": 25, "barrier_by_ωB97M-V_kJ_per_mol": 31.1, "log10_of_the_rate_per_second_with_1_mol_per_L_of_etchant": {"ωB97M-V": 7.3, "PBE0-D3(BJ)": 7.9, "r²SCAN-D4": 8.5, "LC-ωPBE-D3(BJ)": 6.8, "ωB97M-V in C-PCM": 8.7}}, {"celsius": 80, "barrier_by_ωB97M-V_kJ_per_mol": 31.3, "log10_of_the_rate_per_second_with_1_mol_per_L_of_etchant": {"ωB97M-V": 8.2, "PBE0-D3(BJ)": 8.7, "r²SCAN-D4": 9.3, "LC-ωPBE-D3(BJ)": 7.8, "ωB97M-V in C-PCM": 9.4}}], "net_reaction": {"about": "That bond's reaction with the neutral reagent, between separate molecules in the continuum with no explicit water, each at 1 mol/L but for water, which is pure. The form of [NH2][Ti]([NH2])([NH2])[NH][Ti]([NH2])([NH2])[NH2] that is used has N(Ti)(Ti) and NH₃(Ti) in place of the named form's NH(Ti)(Ti) and NH₂(Ti), since none was found that is clearly lower by ωB97M-V. Against eight measured equilibria, ωB97M-V's net reactions are 28 kJ/mol (109%) too favourable for the four in which HF replaces a borate's OH, and 6 (47%) off on average for the rest.", "smiles": "OO + [NH2][Ti]([NH2])([NH2])[NH][Ti]([NH2])([NH2])[NH2] >> [NH2][Ti]([NH2])([NH2])[NH2] + [NH2][Ti]([NH2])([NH2])[O]O", "free_energy_at_25_C_kJ_per_mol": {"ωB97M-V": -51.8, "PBE0-D3(BJ)": -43.0, "r²SCAN-D4": -53.4, "LC-ωPBE-D3(BJ)": -48.7, "CCSD(T)": -11.8, "ωB97M-V in C-PCM": -55.4}, "energy_without_thermal_terms_by_ωB97M-V_kJ_per_mol": -39.1}, "other_saddles_or_held_points": {"about": "These are the structures' own B3LYP-D4 energies, with no thermal terms, above the reactants' complex. None is on the paths above.", "list": [{"between": ["the products' complex", "intermediate 1"], "is_a_saddle": true, "energy_kJ_per_mol": 0.0, "changing_bonds_ang": ["N–Ti 3.42"]}]}, "starts_in_the_search": 10296, "series": ["M(NH₂)₃–NHM(NH₂)₃, in which what changes is the element M", "Ti(NH₂)₃–NHTi(NH₂)₃ with each etchant"], "structures_ang": {"the separate cluster": ["N 2.325 -2.134 0.810", "Ti 0.599 -1.329 1.126", "N 0.876 0.056 2.472", "N -0.730 -2.518 1.861", "N -0.024 -0.660 -0.457", "Ti -0.499 0.950 -0.985", "N 0.968 2.184 -0.927", "N -0.995 0.728 -3.076", "N -2.111 1.529 -0.122", "H 2.851 -2.657 1.512", "H 2.803 -2.211 -0.088", "H 1.640 0.731 2.434", "H 0.125 0.445 3.043", "H -1.644 -2.730 1.460", "H -0.568 -3.133 2.661", "H -1.318 1.605 -3.498", "H 1.939 1.999 -0.675", "H 0.845 3.192 -1.050", "H -1.740 0.040 -3.222", "H -0.193 0.414 -3.630", "H -2.703 1.005 0.523", "H -2.448 2.494 -0.171"], "the reactants' complex": ["N -0.306 -1.110 2.574", "Ti -1.556 -1.221 1.065", "N -1.935 -1.232 -1.163", "N -0.903 -3.263 0.582", "N -1.208 0.843 0.646", "Ti 0.806 1.132 -0.049", "N 2.599 1.845 -1.177", "N -0.200 1.526 -2.226", "N 0.265 3.362 -0.012", "O 1.950 -2.733 1.929", "O 1.870 -2.802 0.458", "O 0.963 -0.628 -0.617", "O -3.072 -1.445 1.704", "O 1.578 1.184 1.441", "H 0.421 -0.389 2.570", "H -0.600 -1.278 3.537", "H -2.407 -2.069 -1.512", "H -2.464 -0.429 -1.509", "H -1.038 -3.872 1.393", "H -1.357 -3.725 -0.209", "H -1.896 1.229 -0.006", "H -1.335 1.370 1.514", "H 3.348 1.157 -1.065", "H 2.968 2.729 -0.818", "H 0.014 0.743 -2.848", "H -0.697 3.532 -0.317", "H 0.859 3.959 -0.593", "H -1.220 1.598 -2.200", "H 0.335 3.727 0.941", "H 0.129 -3.226 0.399", "H 1.369 -1.431 -0.136", "H 1.127 -2.230 2.180", "H 0.129 2.369 -2.702", "H -1.004 -1.193 -1.589", "H 2.468 1.969 -2.184"], "saddle 1": ["N -2.901 1.500 1.349", "Ti -0.938 0.588 0.767", "N -0.763 0.557 3.059", "N -0.110 2.808 1.244", "N 1.118 0.062 0.738", "Ti 1.949 -0.850 -1.022", "N 0.805 -2.581 -0.131", "N 2.055 0.777 -2.050", "N 1.631 -2.077 -2.819", "O -0.810 -0.787 -2.533", "O -1.828 -1.705 -1.991", "O -1.058 1.239 -0.958", "O -1.534 -0.999 0.661", "O 3.526 -1.191 -0.619", "H -3.511 1.537 0.528", "H -2.850 2.454 1.715", "H -1.229 -0.268 3.447", "H 0.210 0.511 3.370", "H 0.301 2.966 2.167", "H 0.623 3.022 0.563", "H 1.694 0.889 0.913", "H -0.825 3.529 1.121", "H 1.314 -2.958 0.672", "H 1.248 1.274 -2.428", "H 1.687 -3.094 -2.740", "H 0.642 -1.797 -2.992", "H 1.305 -0.560 1.530", "H 2.909 1.257 -2.335", "H 2.195 -1.795 -3.622", "H -3.397 0.944 2.051", "H -1.000 0.483 -1.648", "H -0.093 -2.219 0.225", "H -1.789 -1.509 -1.022", "H -1.174 1.369 3.527", "H 0.595 -3.375 -0.738"], "intermediate 1": ["N -0.352 0.270 -2.457", "Ti 1.672 -0.620 -1.446", "N 1.666 1.425 -0.545", "N 2.512 0.490 -3.214", "N 0.472 -1.085 0.250", "Ti -1.427 -0.252 0.900", "N -2.806 0.573 2.145", "N 0.071 0.463 2.731", "N -1.546 -2.097 2.199", "O -1.092 1.590 0.201", "O -1.441 2.626 1.160", "O 1.210 -2.162 -2.467", "O 3.194 -1.053 -0.891", "O -2.340 -0.895 -0.364", "H -0.432 0.044 -3.451", "H -1.157 -0.156 -1.984", "H 2.274 1.454 0.277", "H 0.707 1.645 -0.226", "H 2.755 -0.174 -3.954", "H 3.376 0.983 -2.974", "H 0.270 -2.074 0.075", "H 1.885 1.179 -3.635", "H -3.798 0.463 1.926", "H 0.626 -0.276 3.168", "H -0.425 0.937 3.489", "H -2.517 -2.408 2.269", "H 1.122 -1.099 1.039", "H 0.738 1.142 2.361", "H -1.008 -2.895 1.850", "H -0.480 1.281 -2.378", "H 0.355 -2.193 -2.919", "H -2.113 2.090 1.706", "H -1.228 -1.927 3.156", "H 1.972 2.184 -1.158", "H -2.715 0.527 3.162"], "saddle 2": ["N -0.346 0.199 -2.477", "Ti 1.707 -0.595 -1.437", "N 1.596 1.462 -0.567", "N 2.526 0.527 -3.204", "N 0.486 -1.119 0.237", "Ti -1.382 -0.275 0.876", "N -2.768 0.667 2.152", "N -1.588 -2.032 2.260", "N 0.113 0.447 2.689", "O -1.170 1.561 0.220", "O -1.527 2.577 1.199", "O 1.349 -2.160 -2.462", "O 3.231 -0.947 -0.834", "O -2.304 -0.966 -0.357", "H -0.408 -0.051 -3.466", "H -1.144 -0.242 -2.004", "H 2.208 1.538 0.249", "H 0.631 1.650 -0.246", "H 2.833 -0.136 -3.921", "H 3.349 1.082 -2.954", "H 0.268 -2.096 0.021", "H 1.867 1.164 -3.658", "H -3.755 0.590 1.896", "H -1.309 -1.828 3.222", "H -1.040 -2.843 1.961", "H -0.383 0.878 3.472", "H 1.134 -1.172 1.026", "H -2.563 -2.339 2.299", "H 0.714 -0.275 3.092", "H -0.505 1.207 -2.423", "H 0.515 -2.232 -2.947", "H -2.224 1.860 1.802", "H 0.738 1.168 2.321", "H 1.862 2.220 -1.198", "H -2.710 0.512 3.160"], "intermediate 2": ["N 0.857 -1.566 -1.795", "Ti -1.053 -1.586 -0.165", "N 0.479 -3.456 0.576", "N -1.695 -3.332 -1.452", "N 0.369 -0.311 0.905", "Ti 0.967 1.596 0.242", "N 1.096 2.193 2.426", "N 0.878 3.822 0.023", "N -1.368 1.997 0.640", "O 0.658 1.440 -1.656", "O -0.660 1.566 -2.229", "O -1.869 -0.376 -1.146", "O -2.116 -1.939 1.136", "O 2.629 1.405 0.145", "H 0.680 -2.001 -2.703", "H 0.995 -0.564 -1.956", "H 1.265 -3.138 1.147", "H 0.883 -3.979 -0.204", "H -1.069 -3.512 -2.240", "H -2.622 -3.157 -1.849", "H -0.055 -0.224 1.832", "H -1.764 -4.205 -0.925", "H 0.218 2.505 2.847", "H 1.809 4.231 -0.092", "H 0.432 4.318 0.799", "H -1.668 1.912 1.613", "H 1.219 -0.857 1.063", "H 0.348 4.064 -0.818", "H -1.747 2.881 0.294", "H 1.742 -1.944 -1.454", "H -1.166 0.753 -1.828", "H 1.774 2.946 2.571", "H -1.834 1.244 0.117", "H -0.037 -4.130 1.146", "H 1.425 1.405 2.990"], "saddle 3": ["N -0.034 -2.243 3.596", "Ti 0.031 -0.421 2.271", "N 1.168 -2.057 0.896", "N -1.727 -1.431 1.340", "N -0.088 0.873 0.580", "Ti 0.243 0.439 -1.474", "N 0.176 0.639 -3.709", "N 1.423 2.526 -1.523", "N -1.399 2.173 -1.864", "O -0.703 -1.164 -1.603", "O -2.056 -0.642 -1.366", "O 1.813 0.054 2.749", "O -0.843 0.483 3.383", "O 1.785 -0.254 -1.429", "H 0.648 -2.146 4.353", "H 0.171 -3.131 3.131", "H 1.535 -1.561 0.074", "H 0.583 -2.815 0.537", "H -1.630 -2.448 1.292", "H -1.919 -1.107 0.362", "H -1.025 1.280 0.633", "H -2.574 -1.252 1.884", "H -0.779 0.543 -4.066", "H 2.269 2.442 -0.955", "H 1.740 2.768 -2.465", "H -1.585 2.758 -1.046", "H 0.534 1.643 0.842", "H 0.916 3.343 -1.173", "H -1.237 2.813 -2.645", "H -0.947 -2.348 4.045", "H 2.554 -0.340 2.266", "H 0.535 1.524 -4.075", "H -2.261 1.660 -2.059", "H 1.960 -2.501 1.365", "H 0.726 -0.103 -4.148"], "intermediate 3": ["N -0.643 -2.496 3.102", "Ti -0.050 -0.680 1.878", "N 1.917 -2.016 1.347", "N -0.792 -2.054 0.275", "N 0.797 0.576 0.434", "Ti 0.444 0.781 -1.750", "N -0.831 1.406 -3.529", "N -1.686 1.004 -0.900", "N 0.333 3.150 -1.216", "O 2.384 1.015 -1.720", "O 1.816 1.332 -3.026", "O 1.012 -0.130 3.372", "O -1.504 0.139 2.058", "O 0.217 -0.883 -2.087", "H -1.531 -2.910 2.808", "H -0.758 -2.224 4.082", "H 1.885 -2.995 1.640", "H 2.741 -1.610 1.796", "H -1.813 -2.085 0.234", "H -0.474 -3.021 0.358", "H 0.606 1.515 0.795", "H -0.455 -1.695 -0.643", "H -1.675 0.838 -3.638", "H -1.726 0.837 0.112", "H -2.111 1.918 -1.070", "H -0.069 3.731 -1.955", "H 1.814 0.489 0.495", "H -2.307 0.315 -1.329", "H -0.164 3.397 -0.357", "H 0.048 -3.251 3.092", "H 0.594 0.488 3.988", "H -1.138 2.382 -3.510", "H 1.296 3.471 -1.094", "H 2.112 -2.025 0.342", "H -0.289 1.291 -4.388"], "saddle 4": ["N 0.777 -0.286 3.200", "Ti 0.941 0.208 0.953", "N 2.691 -1.761 1.235", "N 2.749 1.347 1.884", "N -0.227 -1.271 0.449", "Ti -1.503 0.224 -2.388", "N -2.604 0.684 -0.489", "N -0.803 2.262 -1.763", "N -2.715 -1.640 -2.086", "O -0.277 -1.129 -3.044", "O 0.354 0.183 -2.969", "O 1.898 0.507 -0.685", "O -0.201 1.454 1.064", "O -2.454 0.768 -3.658", "H 0.794 0.549 3.789", "H -0.111 -0.757 3.385", "H 2.479 -2.441 1.968", "H 2.695 -2.277 0.353", "H 3.410 0.747 2.383", "H 3.275 1.808 1.139", "H 0.118 -2.210 0.252", "H 2.463 2.077 2.541", "H -3.220 1.492 -0.610", "H -0.395 2.205 -0.819", "H -1.542 2.968 -1.731", "H -2.396 -2.187 -1.283", "H -1.230 -1.327 0.621", "H -0.082 2.614 -2.395", "H -2.621 -2.245 -2.905", "H 1.514 -0.905 3.543", "H 1.371 0.376 -1.506", "H -3.181 -0.057 -0.089", "H -3.716 -1.475 -1.955", "H 3.653 -1.452 1.392", "H -1.903 0.947 0.223"], "the products' complex": ["N -2.597 1.275 2.155", "Ti -0.948 -0.240 1.033", "N -0.327 -0.134 3.467", "N 0.174 1.670 0.937", "N -2.298 -1.827 1.865", "Ti 1.710 0.421 -2.588", "N -0.475 0.634 -2.940", "N 3.383 -0.461 -1.365", "N 0.937 -1.574 -2.014", "O 1.801 0.907 -4.444", "O 3.108 0.522 -3.902", "O 0.407 -1.274 0.734", "O -1.783 -0.060 -0.466", "O 1.688 1.772 -1.564", "H -2.161 1.963 2.773", "H -3.115 1.804 1.449", "H 0.300 -0.907 3.700", "H 0.170 0.724 3.717", "H -0.429 2.495 0.950", "H 0.841 1.785 1.703", "H -1.941 -2.259 2.720", "H 0.720 1.713 0.056", "H -2.403 -2.582 1.182", "H 3.790 -1.317 -1.751", "H 3.092 -0.675 -0.408", "H 1.622 -2.323 -2.142", "H -3.243 -1.495 2.075", "H 4.144 0.219 -1.294", "H 0.092 -1.870 -2.505", "H -3.297 0.787 2.719", "H -0.700 1.596 -3.201", "H -1.008 0.410 -2.076", "H 0.707 -1.538 -0.990", "H -1.123 -0.200 4.105", "H -0.837 0.037 -3.688"]}, "run_times": ["search by a learned potential (OrbMol-v2) plus a model of solvation (35 atoms): 891 s on 32 vCPUs (AMD EPYC).", "convergence of saddles, with the descents to their ends, by B3LYP-D4 in C-PCM water, in PySCF, 12 runs (35 atoms): 807 to 3,314 s each on 16 vCPUs (AMD EPYC, Intel Xeon).", "relaxation of the lowest candidates by B3LYP-D4 in C-PCM water, in PySCF, 9 runs (35 atoms): 292 to 1,619 s each on 16 vCPUs (AMD EPYC, Intel Xeon).", "search by a learned potential (OrbMol-v2) plus a model of solvation, 12 runs (13 to 35 atoms): 29 to 3,191 s each on 16 vCPUs (AMD EPYC).", "vibrations by B3LYP-D4 in C-PCM water, in PySCF, 11 runs (35 atoms): 1,287 to 2,515 s each on 32 vCPUs (AMD EPYC, Intel Xeon).", "def2-TZVPD single points in PySCF, in four functionals in SMD water, and in ωB97M-V also in C-PCM and a vacuum, 16 runs (35 atoms): 1,348 to 2,623 s each on 8 vCPUs (AMD EPYC, Intel Xeon).", "relaxation of the lowest candidates by B3LYP-D4 in C-PCM water, in PySCF, 3 runs (22 atoms): 422 to 673 s each on 8 vCPUs (AMD EPYC).", "vibrations by B3LYP-D4 in C-PCM water, in PySCF, 3 runs (22 atoms): 605 to 843 s each on 16 vCPUs (AMD EPYC, Intel Xeon).", "def2-TZVPD single points in PySCF, in four functionals in SMD water, and in ωB97M-V also in C-PCM and a vacuum, 9 runs (4 to 22 atoms): 22 to 922 s each on 4 vCPUs (AMD EPYC, Intel Xeon).", "relaxation of the lowest candidates by B3LYP-D4 in C-PCM water, in PySCF, 6 runs (4 to 13 atoms): 19 to 206 s each on 4 vCPUs (AMD EPYC, Intel Xeon).", "vibrations by B3LYP-D4 in C-PCM water, in PySCF, 6 runs (4 to 13 atoms): 13 to 375 s each on 4 vCPUs (AMD EPYC, Intel Xeon).", "search by a learned potential (OrbMol-v2) plus a model of solvation (4 atoms): 60 s on 4 vCPUs (AMD EPYC)."]}